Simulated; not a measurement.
{"formula": "LaY2Cu", "space_group": "P4mm", "property": "plasma frequency and Fermi velocity", "method": {"name": "r²SCAN", "program": "The DFT code and BoltzTraP2 26.3.1", "known_error": "In our tests on 28 metals, its plasma frequencies missed the measured ones by 13% in the median and were mostly too high, most of all in the magnets Fe and FeSn, at 1.7 and 2.6 times the measured."}, "notes": ["BoltzTraP2 interpolated the bands from 168 irreducible k-points. The sums over the Fermi surface are at 300 K, without spin–orbit coupling. The plasma frequency is Drude's, unscreened. All electrons are taken to have one mean free path λ, which isn't calculated. Correlations that make electrons heavier are left out.", "These are the figures of the magnetic order that is given, and can change much with that order.", "The remaining notes are on the crystal's structure and ground state.", "r²SCAN can give a metal moments that are too large, or that the real one lacks, and can choose the wrong order."], "values": {"plasma_frequency_eV": 2.81, "rms_fermi_velocity_1e5_m_per_s": 3.23, "resistivity_times_mean_free_path_1e-16_ohm_m2": 22.4, "lowest_plasma_frequency_eV": 1.28, "highest_plasma_frequency_eV": 3.32, "resistivity_times_mean_free_path_along_best_axis_1e-16_ohm_m2": 16.4, "resistivity_times_mean_free_path_along_worst_axis_1e-16_ohm_m2": 83.3, "spin_polarisation_of_current_percent": -6}, "structure": {"cell": {"a": 3.6, "c": 8.898}, "sites": [["La", "1a", 0, 0, 0], ["Y", "1a", 0, 0, 0.3878], ["Y", "1b", 0.5, 0.5, 0.6714], ["Cu", "1b", 0.5, 0.5, 0.2198]], "relaxed_in": "r²SCAN", "starting_structure": "a calculated one from the Alexandria database"}, "ground_state": {"method": "r²SCAN", "program": "dft", "energy_above_hull_meV_per_atom": 80, "magnetic_order": "ferromagnetic"}, "notes_on_the_results": {"notes": ["The plasma frequency is 3.32 eV in the ab plane and 1.28 along c, with a root mean square of 2.81.", "The resistivity times λ is 16.4 × 10⁻¹⁶ Ω m² in the ab plane and 83.3 along c, with a harmonic mean of 22.4.", "The mean plasma frequency is 1.93 eV for the majority spin and 2.04 eV for the minority spin, which add in squares. In these sums the two spins have 0.39 and 0.44 states per eV and atom, with root-mean-square velocities of 3.23 and 3.23 × 10⁵ m/s. With one relaxation time, the current's spin polarisation is 6%, in favour of the minority spin."]}, "run_times": {"this_property": ["r²SCAN single point with band energies, 3 runs (4 atoms, 1,936 k-points, spin-polarised): from 42 s (bands at 168 k-points) to 51 s (bands at 75 k-points) on 16 vCPUs (Intel Xeon), summing to 2.3 min.", "BoltzTraP2, band interpolation and Boltzmann transport, 2 runs (4 atoms, 9 bands): 4 s (75 irreducible k-points) and 4 s (168 irreducible k-points) on 4 vCPUs (Intel Xeon).", "Together these used 38 vCPU-minutes."]}}